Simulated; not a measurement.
{"formula": "TaV4Sb4", "space_group": "I4/m", "property": "plasma frequency and Fermi velocity", "method": {"name": "r²SCAN", "program": "The DFT code and BoltzTraP2 26.3.1", "known_error": "In our tests on 28 metals, its plasma frequencies missed the measured ones by 13% in the median and were mostly too high, most of all in the magnets Fe and FeSn, at 1.7 and 2.6 times the measured."}, "notes": ["BoltzTraP2 interpolated the bands from 952 irreducible k-points. The sums over the Fermi surface are at 300 K, without spin–orbit coupling, averaged over magnetic domains. The plasma frequency is Drude's, unscreened. All electrons are taken to have one mean free path λ, which isn't calculated. Correlations that make electrons heavier are left out.", "These are the figures of the magnetic order that is given, and can change much with that order.", "The remaining notes are on the crystal's structure and ground state.", "r²SCAN can give a metal moments that are too large, or that the real one lacks, and can choose the wrong order."], "caution": "The crystal's structure or ground state is in some doubt; see the notes after the results.", "values": {"plasma_frequency_eV": 1.46, "rms_fermi_velocity_1e5_m_per_s": 1.96, "resistivity_times_mean_free_path_1e-16_ohm_m2": 48.0, "lowest_plasma_frequency_eV": 1.16, "highest_plasma_frequency_eV": 1.93, "resistivity_times_mean_free_path_along_best_axis_1e-16_ohm_m2": 28.6, "resistivity_times_mean_free_path_along_worst_axis_1e-16_ohm_m2": 72.6}, "structure": {"cell": {"a": 10.153, "c": 3.483}, "sites": [["Ta", "2a", 0, 0, 0], ["V", "8h", 0.3134, 0.3863, 0], ["Sb", "8h", 0.066, 0.2854, 0]], "relaxed_in": "r²SCAN", "starting_structure": "a calculated one, made by putting other elements into a structure from the Materials Project or the Crystallography Open Database and relaxing it with the learned potential PET-OMat"}, "ground_state": {"method": "r²SCAN", "program": "dft", "energy_above_hull_meV_per_atom": 37, "magnetic_order": "antiferromagnetic"}, "notes_on_the_results": {"notes": ["The plasma frequency is 1.16 eV in the ab plane and 1.93 along c, with a root mean square of 1.46. On their own k-mesh, these sums have 0.42 states per eV and atom at the Fermi level.", "The resistivity times λ is 72.6 × 10⁻¹⁶ Ω m² in the ab plane and 28.6 along c, with a harmonic mean of 48.0.", "The remaining notes are on the crystal's structure and ground state.", "In its magnetic order, a distortion strains the crystal by up to 1.3% and shifts atoms by up to 0.07 Å, which is averaged out in the structure that is given."]}, "run_times": {"this_property": ["r²SCAN single point with band energies, 5 runs (9 atoms, 540 k-points, spin-polarised): from 41 s (bands at 138 k-points) to 93 s (bands at 952 k-points) on 16 vCPUs (AMD EPYC), summing to 5.8 min.", "BoltzTraP2, band interpolation and Boltzmann transport, 3 runs (9 atoms, 10 bands): from 3 s (138 irreducible k-points) to 5 s (952 irreducible k-points) on 4 vCPUs (AMD EPYC), summing to 12 s.", "Together these used 93 vCPU-minutes."]}}